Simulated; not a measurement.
{"formula": "Cs3Rb(TeO3)2", "space_group": "P-3m1", "property": "refractive index and optical absorption", "method": {"name": "r²SCAN+rVV10 by independent particles, moved to HSE06's gap, without excitons, local fields, phonons or spin–orbit coupling", "program": "dft", "known_error": "In our tests on 54 crystals with direct gaps over 1.2 eV, it missed the refractive index measured below the gap by 3% on average, while Abbe numbers were about a quarter too high, and absorption near the edge was often only half the measured."}, "notes": ["If p, d or f levels of Te form a band edge, spin–orbit coupling mixes them, which can brighten a weak or forbidden transition, though not one that parity forbids.", "Coordinates of k are in the reciprocal axes of the conventional cell.", "The remaining notes are on the crystal's structure and ground state.", "The gap in r²SCAN+rVV10 is typically 20 to 30% too narrow, by our tests."], "values": {"refractive_index_at_long_wavelengths": 1.74, "electronic_permittivity": 3.04, "refractive_index_at_589_nm": 1.78, "refractive_index_at_589_nm_by_polarisation": {"across c": 1.8, "along c": 1.72}, "birefringence_at_long_wavelengths": 0.069, "birefringence_at_589_nm": 0.079, "abbe_number": 30, "onset_of_direct_absorption_at_1_per_μm_eV": 4.81, "onset_above_band_gap_eV": 0.16, "onset_of_direct_absorption_at_10_per_μm_eV": 4.85, "direct_absorption_at_589_nm_per_μm": 0, "efficiency_of_an_ideal_solar_cell_0.5_μm_thick_by_direct_absorption_percent": 0.0}, "structure": {"cell": {"a": 6.611, "c": 7.858}, "sites": [["Cs", "1a", 0, 0, 0], ["Cs", "2d", "1/3", "2/3", 0.3598], ["Rb", "1b", 0, 0, 0.5], ["Te", "2d", "1/3", "2/3", 0.8308], ["O", "6i", 0.1892, 0.8108, 0.7227]], "relaxed_in": "r²SCAN+rVV10", "starting_structure": "a calculated one from the Alexandria database"}, "ground_state": {"method": "r²SCAN+rVV10", "program": "dft", "energy_above_hull_meV_per_atom": 0, "magnetic_order": "none"}, "notes_on_the_results": {"notes": ["Every transition is moved up by 0.88 eV, which makes the least direct gap 4.81 eV, as in HSE06. The band gap in HSE06 is 4.65 eV, and without phonons nothing is absorbed between the two.", "The transition across r²SCAN+rVV10's least direct gap, at a point near k = (0.33, 0.3, 0.49), is weak: its Kane energy 2|p|²/m is 0.33 eV, as a mean over polarisations (0.49 across c and 0.00 along c). That is summed over the 2 transitions within about 0.03 eV of the lowest. The first transition at that point whose mean Kane energy is 1 eV or more lies 2.03 eV higher. But absorption is strong just above that gap, so the transition across the least direct gap doesn't describe the edge.", "The polarisations' onsets lie close together: their spread, from where one reaches 1 per μm to where all do, is 0.07 eV.", "Up to 12 eV, the mean ε₂, smoothed by 0.1 eV, has 6 peaks, of which the lowest in energy and the most prominent are 2.0 at 5.0 eV, 2.7 at 7.1 eV, 3.6 at 8.3 eV and 2.7 at 10.4 eV.", "The onsets share the error of HSE06's gap. In our tests on crystals other than halides to which it gave 4 to 6 eV, HSE06 missed 14 measured band gaps by 0.4 eV on average, nearly always too narrow, and 28 edges of absorption by as much, either way."]}, "run_times": {"this_property": ["HSE06 single point with band energies (12 atoms, 18 k-points, bands at 5 k-points): 19 s on 16 vCPUs (Intel Xeon).", "r²SCAN+rVV10 single point with independent-particle optics (12 atoms, 72 k-points, 107 bands, k·p interpolation between the k-points): 44 s on 4 vCPUs (Intel Xeon).", "r²SCAN+rVV10 single point with independent-particle optics (12 atoms, 72 k-points, 1 k-point for the optics, 28 empty bands): 25 s on 4 vCPUs (Intel Xeon).", "Together these used 9.7 vCPU-minutes."]}}